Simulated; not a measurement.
{"formula": "La2Cu2O2SeS", "space_group": "P4mm", "property": "band gap under pressure", "method": {"name": "r²SCAN, from cells of slightly less and more volume with the shape and atoms relaxed, at 0 K", "program": "dft", "known_error": "In our tests of r²SCAN on nine mostly stiff crystals without moments, the gap's dE/d ln V was on average 1.0 eV from the measured one and its dE/dP 7 meV per GPa, though a soft crystal's error per GPa can be many times that."}, "notes": ["The remaining notes are on the crystal's structure and ground state.", "r²SCAN binds monovalent Cu in oxides too weakly against divalent Cu and the metal, by about 0.1 eV for each Cu atom in our test against measurement. So it makes Cu₂O unstable against CuO and Cu, though the real one is stable.", "r²SCAN puts Cu's and Ag's filled d levels too high, so such a compound's gap is typically 0.6 to 1.1 eV too narrow, and can close."], "caution": "Some of these results are doubtful; see the notes after them.", "values": {"gap_slope_with_pressure_meV_per_GPa": -7.9, "gap_slope_with_log_volume_eV": 0.67, "least_direct_gap_slope_with_log_volume_eV": 0.67, "hydrostatic_bulk_modulus_GPa": 84.1}, "structure": {"cell": {"a": 4.017, "c": 8.691}, "sites": [["La", "1a", 0, 0, 0], ["La", "1b", 0.5, 0.5, 0.2883], ["Cu", "2c", 0.5, 0, 0.6621], ["O", "2c", 0.5, 0, 0.1439], ["Se", "1a", 0, 0, 0.485], ["S", "1b", 0.5, 0.5, 0.8097]], "relaxed_in": "r²SCAN", "starting_structure": "a calculated one from the Materials Project"}, "ground_state": {"method": "r²SCAN", "program": "dft", "energy_above_hull_meV_per_atom": 1, "band_gap_eV": 1.88, "magnetic_order": "none"}, "notes_on_the_results": {"notes": ["With 2% less and more volume (steps of 0.02 in ln V), and the shape and atoms relaxed, the pressure changes by +1.76 and −1.61 GPa, which is a bulk modulus of 84.1 GPa. Each 1% of volume changes a by 0.25% and c by 0.51%.", "The r²SCAN gap changes by −16 meV when squeezed and by +10 meV when stretched, so dE/d ln V is 0.67 eV and dE/dP is −7.9 meV per GPa. The two sides differ, so that slope is rough.", "The gap stays direct, so the least direct gap has nearly the same slope.", "A slope of under 1 eV in the volume is within the method's error, so even its sign is unsure."]}, "run_times": {"this_property": ["r²SCAN relaxation in a fixed cell, 5 runs (8 atoms, 294 k-points): from 25 s (2 steps) to 51 s (5 steps) on 4 vCPUs (AMD EPYC), summing to 3.1 min.", "r²SCAN single point with band energies, 3 runs (8 atoms, 64 k-points, bands at 24 k-points): 13 to 14 s each on 4 vCPUs (AMD EPYC), summing to 41 s.", "Together these used 15 vCPU-minutes."]}}